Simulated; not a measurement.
{"formula": "YTi4Co5", "space_group": "P4/mmm", "property": "magnetic moments under pressure", "method": {"name": "r²SCAN, from cells of slightly less and more volume with the shape and atoms relaxed, at 0 K", "program": "dft", "known_error": "In our tests of r²SCAN on three strongly magnetic metals, the net moment's fall with pressure was within 12% of the measured one in two of them, but three times too small in YFe₂, and in 29 crystals whose d ln m/d ln V was 1 or more, another meta-GGA found no magnetic order in half, and typically differed by a factor of two in the rest."}, "notes": ["The remaining notes are on the crystal's structure and ground state.", "r²SCAN puts the magnetic metals Cr, Fe and Co too low in energy beside many of their compounds, so one that has been made can seem unstable, most of all where that element is among its competing phases.", "r²SCAN can give a metal moments that are too large, or that the real one lacks, and can choose the wrong order."], "caution": "The crystal's structure or ground state is in some doubt; see the notes after the results.", "structure": {"cell": {"a": 3.045, "c": 15.517}, "sites": [["Y", "1a", 0, 0, 0], ["Ti", "2g", 0, 0, 0.2125], ["Ti", "2g", 0, 0, 0.4046], ["Co", "1d", 0.5, 0.5, 0.5], ["Co", "2h", 0.5, 0.5, 0.1283], ["Co", "2h", 0.5, 0.5, 0.3112]], "relaxed_in": "r²SCAN", "starting_structure": "a calculated one from the Alexandria database"}, "values": {"log_moment_slope_with_log_volume": 1.84, "hydrostatic_bulk_modulus_GPa": 138}, "ground_state": {"method": "r²SCAN", "program": "dft", "energy_above_hull_meV_per_atom": 32, "magnetic_order": "ferromagnetic", "kind_of_order_is_decided_in_this_method": false}, "notes_on_the_results": {"notes": ["With 2% less and more volume (steps of 0.02 in ln V), and the shape and atoms relaxed, in the same magnetic order, the pressure changes by +2.88 and −2.65 GPa, which is a bulk modulus of 138 GPa. Each 1% of volume changes a by 0.34% and c by 0.32%.", "The integral of the spin density's size, which is 0.98 μB per atom, changes by −3.71% when squeezed and by +3.65% when stretched, so d ln m/d ln V is 1.84. The net moment changes by −0.008 and +0.006 μB per formula unit.", "The remaining notes are on the crystal's structure and ground state.", "The magnetic order is undecided, since the lowest states are too close to rank with confidence."]}, "run_times": {"this_property": ["r²SCAN relaxation in a fixed cell, 5 runs (10 atoms, 676 k-points, spin-polarised): from 22 s (1 step) to 32 s (4 steps) on 16 vCPUs (AMD EPYC), summing to 2.1 min."]}}